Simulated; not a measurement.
{"formula": "Ir2Se2BrCl", "space_group": "Pmm2", "property": "one free layer's structure and bands, and the energy to peel it off the crystal", "method": {"name": "r²SCAN+rVV10, with HSE06 for the gap that is marked so", "program": "dft", "known_error": "In our tests its exfoliation energies lay within the wide scatter of measurements for three crystals and 35% under the one measurement for a fourth, the gaps of 11 monolayers were on average a fifth narrower than tunnelling spectra give on a substrate (which itself narrows them), and the ionisation energies of three dichalcogenides were within 0.15 eV of the usual values on a substrate, so that with the narrow gaps their affinities came out 0.4 to 0.6 eV too large, while wide-gap BN's ionisation energy was 1.5 eV too small. Those tests were all without HSE06."}, "notes": ["A layer's two faces differ, and the crystal's layers all point one way, so the free layer's energy includes that of the field across it, which the crystal lacks.", "The layer is polar, so its ionisation energies and affinities are for its lower face and then its upper one, by the heights in its structure.", "The layer's other figures leave out spin–orbit coupling.", "The shortest contact between the crystal's layers is Br–Cl.", "The layer was relaxed with about 14 Å of vacuum between its images, keeping its symmetry, and wasn't tested for distortions or unstable vibrations. Its cell is converged to about 0.3% by its stress, with any steps made between relaxations in fixed cells.", "The space group and the ground state are the bulk crystal's, as are the sizes of the errors in the later notes, though their warnings about the method hold for the layer too.", "The remaining notes are on the crystal's structure and ground state.", "The ground state's two gaps alone don't show whether spin–orbit coupling has inverted the bands."], "caution": "Some of these results are doubtful; see the notes after them.", "values": {"exfoliation_energy_meV_per_Å2": 18.9, "exfoliation_energy_meV_per_atom": 56, "layer_band_gap_eV": 0.16, "layer_gap_is_direct": true, "layer_valence_top_at": "Γ", "layer_conduction_bottom_at": "Γ", "layer_band_gap_hse06_eV": 0.94, "layer_band_gap_with_spin_orbit_eV": 0.3, "layer_ionisation_energy_eV": [5.97, 5.6], "layer_electron_affinity_eV": [5.81, 5.44], "layer_step_in_vacuum_level_eV": 0.37, "layer_magnetic_order": "none", "layer_thickness_between_outermost_nuclei_Å": 5.58, "layer_strain_when_freed_percent": {"least": -0.6, "greatest": -0.2}, "layer_spacing_in_the_crystal_Å": 7.43, "shortest_contact_between_layers_Å": 3.6}, "structure": {"free_layer": {"layer_group_in_its_standard_setting": "pmm2", "cell": {"a": 3.643, "b": 4.873, "gamma": 90.0}, "columns": ["element", "x", "y", "height_Å"], "atoms": [["Ir", 0.0, 0.0, -1.159], ["Ir", 0.5, 0.5, 0.999], ["Se", 0.0, 0.5, -0.616], ["Se", 0.5, 0.0, 0.447], ["Br", 0.0, 0.5, 2.789], ["Cl", 0.5, 0.0, -2.789]], "relaxed_in": "r²SCAN+rVV10"}, "bulk_crystal": {"cell": {"a": 3.664, "b": 4.883, "c": 7.43}, "sites": [["Ir", "1a", 0, 0, 0], ["Ir", "1d", 0.5, 0.5, 0.2889], ["Se", "1b", 0, 0.5, 0.0724], ["Se", "1c", 0.5, 0, 0.2157], ["Br", "1b", 0, 0.5, 0.526], ["Cl", "1c", 0.5, 0, 0.783]], "relaxed_in": "r²SCAN+rVV10", "starting_structure": "a calculated one from the Open Quantum Materials Database"}}, "ground_state": {"method": "r²SCAN+rVV10", "program": "dft", "energy_above_hull_meV_per_atom": 54, "magnetic_order": "none"}, "notes_on_the_results": {"notes": ["Where the edges lie is less sure than the gap, since other valleys may come close.", "In HSE06, by the DFT code, at the same positions and without spin–orbit coupling or a dipole correction, the layer's gap is 0.94 eV, direct or nearly so. The crystal's gap in HSE06 is 0.69 eV.", "In the DFT code's r²SCAN+rVV10, with no dipole correction, the layer's gap is 0.30 eV with spin–orbit coupling and 0.16 eV without. The gaps alone don't show whether it has inverted the bands.", "The remaining notes are on the crystal's structure and ground state.", "The ground state's bands, in r²SCAN+rVV10, touch or overlap only slightly, and that functional can close a real gap."]}, "run_times": {"this_property": ["r²SCAN+rVV10 single point, 5 runs (6 atoms): from 21 s to 34 s (both of those: 180 k-points, spin-polarised, cell with vacuum) on 16 vCPUs (Intel Xeon), summing to 2.4 min.", "r²SCAN+rVV10 single point, 3 runs (6 atoms, cell with vacuum): from 8 s (63 k-points) to 54 s (180 k-points) on 4 vCPUs (Intel Xeon), summing to 91 s.", "r²SCAN+rVV10 relaxation in a fixed cell, 4 runs (6 atoms, 180 k-points, cell with vacuum): from 12 s (5 steps) to 23 s (4 steps) on 16 vCPUs, summing to 71 s.", "r²SCAN+rVV10 single point with band energies, 2 runs (6 atoms, 63 k-points, bands at 80 k-points, cell with vacuum): 11 to 14 s each on 16 vCPUs (Intel Xeon).", "r²SCAN+rVV10 single point with band energies, 2 runs (6 atoms, 63 k-points, bands at 22 k-points, cell with vacuum): 16 to 41 s each on 4 vCPUs (Intel Xeon).", "HSE06 single point with band energies, 5 runs (6 atoms): from 36 s (50 k-points, bands at 1 k-point) to 66 s (108 k-points, bands at 4 k-points) on 16 vCPUs (Intel Xeon), summing to 4.1 min.", "HSE06 single point, 2 runs (6 atoms): 13 s (108 k-points) and 29 s (50 k-points) on 16 vCPUs.", "r²SCAN+rVV10+SOC single point with band energies, 2 runs (6 atoms, 32 k-points, cell with vacuum): 11 s (with a search for the band edges over many further k-points) and 18 s (bands at 12 k-points) on 16 vCPUs (Intel Xeon).", "Together these used 2.6 vCPU-hours."]}}